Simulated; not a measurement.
{"formula": "TiS3", "space_group": "P2_1/m", "property": "relaxed structure and ground state", "method": {"name": "optB88-vdW", "program": "VASP 6.6.1", "in_general": "The crystal is relaxed with density functional theory in VASP, a plane-wave PAW code, using optB88-vdW, a nonlocal van der Waals functional, with spin. DFT starts from a learned potential's guess (PET-MAD or PET-OMat) where that lies near the starting structure, and from the starting structure too where the guess goes far. A few collinear magnetic orders are tried wherever a moment survives, and the relaxation keeps the starting symmetry unless such an order lowers it. All this is at 0 K, for perfectly ordered crystals, without zero-point energy, spin–orbit coupling or a Hubbard U. VASP gives the energies, forces and stresses, and our own optimiser moves the atoms and the cell, with the stress corrected for the finite cutoff."}, "values": {"volume_Å3_per_atom": 18.84, "density_g_per_cm3": 3.17, "formation_energy_eV_per_atom": -1.1, "band_gap_eV": 0.31, "least_direct_gap_eV": 0.34, "magnetic_order": "none"}, "structure": {"cell": {"a": 5.018, "b": 3.415, "c": 8.86, "beta": 97.05}, "sites": [["Ti", "2e", 0.2173, 0.25, 0.3473], ["S", "2e", 0.0276, 0.25, 0.8218], ["S", "2e", 0.6175, 0.25, 0.8259], ["S", "2e", 0.7386, 0.25, 0.4498]], "relaxed_in": "optB88-vdW", "starting_structure": "a measured one from the Crystallography Open Database", "before_relaxation": {"space_group": "P2_1/m", "cell": {"a": 4.948, "b": 3.379, "c": 8.748, "beta": 97.62}, "sites": [["Ti", "2e", 0.2128, 0.25, 0.349], ["S", "2e", 0.0386, 0.25, 0.8236], ["S", "2e", 0.6117, 0.25, 0.827], ["S", "2e", 0.7399, 0.25, 0.4486]]}}, "measured": ["Measured at 293 K: a = 4.948 Å, b = 3.379 Å, c = 8.748 Å and β = 97.62° (Lipatov et al., Nanoscale, 2015; COD 1520546). The relaxed volume is 3.9% larger. In the measured cell, the relaxed fractional coordinates put every atom within 0.06 Å of its measured place."], "notes_on_the_results": {"notes": ["Relaxed TiS₃: space group P2_1/m, 8 atoms in the primitive cell, 18.84 Å³ per atom, 3.17 g/cm³", "Neighbours: Ti has 8 S at 2.47 to 2.67 Å. S1 has 1 S at 2.06 Å and 2 Ti at 2.49 Å. S2 has 1 S at 2.06 Å and 2 Ti at 2.50 Å. S3 has 4 Ti (2 at 2.47, 1 at 2.66 and 1 at 2.67 Å). The shortest Ti–Ti distance is 3.42 Å.", "The strongest bonds, judged by their lengths, form layers, and the shortest contact between those is S–S at 3.63 Å.", "Formation energy: −1.100 eV per atom, from hcp Ti (space group P6_3/mmc) and orthorhombic S₈ (space group Fddd).", "Magnetism: no moments. No lower state came from starting with parallel or opposed spins.", "Band gap (optB88-vdW): 0.31 eV, indirect, from Γ to the zone-boundary point k = (0, 0, 0.5). The least direct gap is 0.34 eV, at the zone-boundary point k = (0, 0, 0.5). Here k is in the reciprocal axes of the conventional cell."]}, "run_times": {"this_calculation": ["VASP, optB88-vdW single point, 4 runs (8 atoms): from 44 s (60 k-points, light settings) to 95 s (144 k-points) on 16 vCPUs (AMD EPYC), summing to 4.2 min.", "The learned potential PET-OMat, finite-difference Hessian to precondition DFT's relaxation, 2 runs (8 atoms): 10 s each on 4 vCPUs (AMD EPYC).", "VASP, optB88-vdW relaxation, 2 runs (8 atoms): 3.3 min (140 k-points, 3 steps) and 4.4 min (60 k-points, 5 steps) on 16 vCPUs (AMD EPYC).", "VASP, optB88-vdW single point with band energies (8 atoms, 140 k-points, bands at 276 k-points): 1.8 min on 16 vCPUs (AMD EPYC).", "Together these used 3.7 vCPU-hours."]}}